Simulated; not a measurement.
{"formula": "La3CuGeSe7", "space_group": "P6_3", "property": "piezoelectric response", "method": {"name": "r²SCAN+rVV10, from the Berry phases and stresses of strained cells, the Born charges and the vibrations at Γ, at 0 K, with the response to a field in r²SCAN", "program": "dft", "known_error": "In our tests of r²SCAN on three crystals like wurtzite, d₃₃ was 2 to 20% from the measured one, and a soft crystal's coefficients, or those whose electrons' and atoms' parts largely cancel, can be much further off."}, "notes": ["The coefficients are the independent ones of one domain, in Voigt's notation, with x along a and y in the plane of a and b. e is for a held strain, and d for a free crystal. Both change sign in the inverted crystal.", "The remaining notes are on the crystal's structure and ground state.", "r²SCAN+rVV10 puts Cu's and Ag's filled d levels too high, so such a compound's gap is typically 0.6 to 1.1 eV too narrow, and can close."], "values": {"largest_longitudinal_e_C_per_m2": 0.61, "largest_longitudinal_d_pC_per_N": 13.9, "largest_shear_d_pC_per_N": 17.9, "size_of_hydrostatic_d_pC_per_N": 1.1, "largest_longitudinal_g_mV_m_per_N": 85.0, "largest_thickness_coupling_k2_percent": 2.7, "largest_shear_thickness_coupling_k2_percent": 5.1, "largest_clamped_film_e31f_C_per_m2": 0.72, "largest_harvesting_figure_GPa": 3.4, "e_C_per_m2": {"e14": 0.03, "e15": 0.21, "e31": 0.44, "e33": -0.61}, "d_pC_per_N": {"d14": 0.9, "d15": 6.8, "d31": 7.5, "d33": -13.9}, "elastic_constants_GPa": {"C11": 101, "C12": 34.2, "C13": 41.4, "C33": 88.5, "C44": 30.9}}, "structure": {"cell": {"a": 10.718, "c": 6.154}, "sites": [["La", "6c", 0.1306, 0.3562, 0], ["Cu", "2a", 0, 0, 0.0274], ["Ge", "2b", "1/3", "2/3", 0.4147], ["Se", "2b", "1/3", "2/3", 0.7924], ["Se", "6c", 0.0926, 0.2524, 0.5165], ["Se", "6c", 0.1006, 0.5797, 0.2644]], "relaxed_in": "r²SCAN+rVV10", "starting_structure": "a measured one from the Crystallography Open Database"}, "ground_state": {"method": "r²SCAN+rVV10", "program": "dft", "energy_above_hull_meV_per_atom": 0, "magnetic_order": "none"}, "notes_on_the_results": {"notes": ["The longitudinal e is largest in size along c, at −0.61 C/m². Of that, −0.16 comes from the electrons with the atoms held, and −0.45 from the atoms' shifts, to which the vibration at 122 cm⁻¹ (49% Se, 35% La and 12% Cu, by kinetic energy) gives −0.35.", "A plate's most nearly longitudinal thickness vibration has a coupling k² of up to 2.7%, with the plate's normal along c. Along it, the static permittivity with the cell held is 16.7, and the stiffness against stretching is 89 GPa. A shear thickness vibration's k² is up to 5.1%, with the normal along any direction 32° from c. Its motion is along (x, y, z) = (0.81, −0.01, −0.58) if the normal lies between x and z, with an e of 0.46 C/m² in size and a stiffness at zero field of 27.1 GPa. The static permittivity along that normal is 16.2.", "In a film that its substrate holds in the plane, the transverse coefficient e₃₁,f, which is the charge on its faces for a stretch in the plane, is up to 0.72 C/m² in size, with the film's normal along c. With that normal, e₃₁,f is +0.72 C/m² for any stretch in the plane. Of the +0.72, +0.13 comes from the electrons with the atoms held, and +0.59 from the atoms' shifts, to which the vibration at 43 cm⁻¹ (64% La and 34% Se, by kinetic energy) gives +0.30. The harvesting figure e₃₁,f²/ε is up to 3.4 GPa, with the normal along c, where the film's relative permittivity is 17.2.", "In size, the largest longitudinal d is 13.9 pC/N, along c. The largest voltage coefficient g of a plate with electrodes on its faces, which is d over the free crystal's permittivity, both along its normal, is 85.0 mV m/N, along c. The largest shear coefficient of any cut is 17.9 pC/N in size, with the field along any direction 33° from c, and the shear in a plane that contains the field. The hydrostatic coefficient, which is the polarisation that an equal pressure on all sides gives, is 1.1 pC/N in size. For a field along the polar axis, in whichever sense gives the larger result, the least of the three principal strain coefficients is −7.5 pC/N."]}, "run_times": {"this_property": ["r²SCAN+rVV10 finite-difference Γ-point phonons with their ground state (24 atoms, 45 k-points): 7.7 min on 16 vCPUs (AMD EPYC).", "r²SCAN DFPT permittivity and Born charges with their ground state (24 atoms, 45 k-points, further k-points of its own for the field's response): 56 s on 16 vCPUs (AMD EPYC).", "r²SCAN+rVV10 single point with Berry-phase polarisation, 5 runs (24 atoms, 54 k-points): 17 to 32 s each on 16 vCPUs (AMD EPYC), summing to 1.9 min.", "Together these used 2.8 vCPU-hours."]}}